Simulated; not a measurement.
{"subject": "In₂O₃ with Zr on 6.25% of the In sites (1.9×10²¹ cm⁻³)", "series": ["Dopants on 6.25% of the In sites of In₂O₃ (1.9×10²¹ cm⁻³)", "Zr on In in In₂O₃"], "host": {"name": "In₂O₃", "space_group": "Ia-3", "conventional_vectors_ang": {"a": [0.0, 0.0, -10.157], "b": [0.0, 10.157, 0.0], "c": [10.157, 0.0, 0.0]}, "about": "Its lattice was relaxed beforehand in our DFT code, with r²SCAN.", "conduction_edge_at": "Γ", "valence_edge_at": "0.19 of the way from Γ to H"}, "cell": {"about": "One neutral dopant in a periodic cell with the undoped lattice, so the dopants form an ordered array, all of them substitutional, with no pairs, clusters or compensating defects. It doesn't show whether so much can be dissolved, or how much of it would be active in a real sample. In particular, one neutral dopant can't form a negative DX centre by taking another's electron.", "formula": "In15O24Zr", "nearest_dopants_apart_ang": 8.8, "vectors_ang": [[-5.078, 5.078, 5.078], [5.078, -5.078, 5.078], [5.078, 5.078, -5.078]]}, "structure": {"method": "r²SCAN in VASP 6.6.1 (our patched build), on a k-mesh of 3×3×3, through Γ, with our own optimiser. PBEsol first relaxed 12 starts with no symmetry in a cell of 80 atoms: the dopant on each of the 2 distinct sites, and on the best one or two, with its neighbours moved out or in, with a bond broken in either of two ways, and shaken. r²SCAN then relaxed the lowest few there, each with the symmetry that it nearly had, and the best once more with no symmetry and a bond stretched. The lowest, and up to three others that might be lower at this concentration, were then relaxed in this cell. A form with less symmetry is taken only if it's lower by about 0.03 eV. In r²SCAN, a dopant whose valence differs from the replaced atom's began with a moment, and unless one is given lost it, or was lower without it. A hybrid's own relaxation, which wasn't run, might trap a carrier that this leaves free.", "site": "In 24d, beside 6 O", "point_group": "2", "keeps_the_site's_symmetry": true, "dopant's_move_ang": 0.01, "bonds_ang": ["O 2.068", "O 2.068", "O 2.092", "O 2.092", "O 2.201", "O 2.201"], "the_replaced_atom's_bonds_ang": ["O 2.135", "O 2.135", "O 2.205", "O 2.205", "O 2.228", "O 2.228"], "atoms_near_the_dopant_ang": ["Zr 0.000 0.000 0.000", "O -1.515 -0.919 -1.066", "O -1.515 0.919 1.066", "O 0.711 -1.275 1.499", "O 0.711 1.274 -1.499", "O 1.199 -1.419 -1.180", "O 1.199 1.419 1.180", "In 2.215 0.015 2.547", "In 2.215 -0.015 -2.547", "In 2.221 2.554 -0.323", "In 2.221 -2.554 0.323", "In -0.332 2.214 2.560", "In -0.332 -2.214 -2.560", "O 3.513 0.969 -1.111", "O 3.513 -0.970 1.111", "In -2.885 0.015 -2.543", "In -2.885 -0.015 2.543", "In -0.348 2.875 -2.534", "In -0.348 -2.875 2.534", "In -2.886 2.543 0.328", "In -2.886 -2.543 -0.328", "O -1.443 -1.338 3.515", "O -1.443 1.338 -3.515", "O 0.865 -0.968 -3.951", "O 0.865 0.968 3.951"], "other_forms": [{"energy_over_it_eV": 0.22, "site": "In 8b, beside 6 O", "point_group": "-3", "keeps_the_site's_symmetry": true, "dopant's_move_ang": 0.0, "bonds_ang": ["O 2.115", "O 2.115", "O 2.115", "O 2.115", "O 2.115", "O 2.115"]}], "notes": ["Another site or form lies close, and the other methods might prefer it."]}, "lattice_strain": {"method": "r²SCAN in VASP 6.6.1 (our patched build): the doped cell's stress, less the undoped cell's and corrected for the plane waves' cutoff and the forces left on its atoms, over the host's stiffness. This is the strain that would free the cell, to first order, averaged over the dopant's orientations. It includes the free carriers' own effect. The bands below are at the undoped lattice, and the gap's further change is the undoped host's under this strain, in r²SCAN.", "known_error": "Against measured lattices, for 17 dopants in Si, Ge, diamond, GaAs, GaSb and two oxides, the median error in the strain over the dopants' density was 0.25 Å³, or 9%, with every sign right, which passed our check. In those oxides, Nb's in SrTiO₃ was 1% too large, and Sn's in In₂O₃ 37% too small. It has no layered host.", "mean_linear_strain_percent": 0.289, "linear_strain_over_the_dopants'_density_ang3": 1.52, "gap's_further_change_eV": -0.049}, "bands": {"method": "Each method is a self-consistent run in VASP 6.6.1 (our patched build) on the structure above, with a Gaussian smearing of 0.08 eV and no spin–orbit coupling. Our own script unfolds its orbitals by projecting them on the host's Bloch states. A doped cell's band edge is where most of the weight of the host's edge state has gone, so the dopant's own states may lie in the gap beyond it. Where the dopant splits degenerate states, an edge or valley is the mean of those that fold onto one k-point of the cell. Changes are from the same cell with no dopant, and an edge's own shift is against the mean potential at the cores of the host's atoms beyond the dopant's neighbours. A share on an atom is that of the weight within all the atoms' spheres. Carriers count as free where over half of their orbital (or 35%, if that gives a whole number of them) lies on the host's few states nearest the edge, or nearly all on its nearest dozen, and the edge itself holds some. Two filled orbitals that share one such state evenly count as one. The plane waves reach 430 eV, with the PAW files In_d_GW, O_GW and Zr_sv. The undoped host's Fermi surface for that many carriers comes from fine k-meshes of its primitive cell, in the same method, at 0 K, and gives the rigid bands' values. The unfolded band's shift and slope at one pair of k-points then give the values with the dopant, and those with the same carriers in a uniform background in its place. Those points lie away from the array's Bragg planes, on HSE06's surface for the nearest of 0.5, 1, 2 or 3 carriers in the cell. An ordered array also slows an orbital just by mixing in the host's states that it folds nearby, as a random alloy wouldn't. So the slope is divided by that which the same mixture of up to 14 of the nearest would have in the rigid bands. The Fermi level and the edges keep the array's repulsion between those states, except among nearly level ones, whose mean is taken. The optical mass is ne²/ε₀ωp², with ωp unscreened, so a measured plasma edge lies lower by about √ε∞. It has no enhancement by phonons. None of these functionals has the carriers' dynamical screening, which narrows a real doped crystal's gap, and only the hybrid has part of their exchange. The absorption edge is the lowest vertical transition that the carriers don't block, whether or not it's allowed, with no excitons or band tails. The band that holds no carriers is taken to shift as its edge does. Levels are from the doped cell's valence edge, and their ranges are over the k-points that were run. The dopant's own are the states with over a quarter of their weight on it, within the energies that were looked at.", "known_error": "The masses missed our check against measured plasma energies: for 10 pairs of host and dopant, HSE06's median error was 32%, and the meta-GGAs' 19 to 34%. In HSE06, Mo in In₂O₃ got no mass, and counts as a miss. P in Ge was within 1%, Sn in In₂O₃ about 10% too light, C in GaAs 45% too heavy, and Nb in SrTiO₃ 65% too light. Two labs' masses for Al in ZnO themselves differ by a factor of 1.8. The rise of the absorption edge, or of the Fermi level over the valence edge, missed our check: for 10 donors in oxides and GaN, HSE06's was always above the measured one, by a median of 0.24 eV, or 82%, and the meta-GGAs' by 0.23 to 0.29 eV. It had the right order in 39 of the 41 pairs of one lab's samples that differ by over 0.05 eV. The gap's narrowing by carriers missed our check: for Si in β-Ga₂O₃ and Zn in GaAs, HSE06 gave only about 12% of that inferred from measurements, and the meta-GGAs about 5%. In our tests on F in ZnO and Al in Si, a cutoff of 620 eV with finer grids moved the meta-GGAs' change of gap, Fermi level and mass by at most 1%. For Al in 54 atoms of Si, a finer k-mesh moved HSE06's by 3%, 1% and under 1%. The array's shape matters. For 147 dopants in two shapes of cell, scaled to one concentration, r²SCAN's change of gap differed by a median of 0.012 eV (28% of it), and for one in ten by over 0.04 eV, or more than its own size. Between two shapes of cell, for 120 donors and acceptors in r²SCAN, the dopant's effect on the Fermi level differed by a median of 0.006 eV (2% of its depth), and for one in ten by over 0.04 eV (9%). Its effect on the mass differed by under 4% of the mass for nine in ten. ", "HSE06, a screened hybrid": {"k_mesh": "2×2×2, shifted off Γ", "spin": "It was run without spin.", "outcome": "Each dopant gives 1 free electron to the host's conduction band, or 1.9×10²¹ cm⁻³.", "undoped_gap_eV": 2.587, "gap_change_eV": 0.052, "conduction_edge": {"shift_eV": -0.054, "weight_kept_percent": 95, "on_the_dopant_percent": 1.1}, "valence_edge": {"shift_eV": -0.106, "weight_kept_percent": 90, "on_the_dopant_percent": 0.2, "split_between": [{"shift_eV": -0.163, "weight_percent": 35}, {"shift_eV": -0.067, "weight_percent": 54}]}, "free_electrons": {"with_the_dopant": {"fermi_level_above_the_conduction_edge_eV": 1.647, "fermi_level_above_the_valence_edge_eV": 4.286, "absorption_edge's_rise_eV": 1.72, "optical_mass_in_electron_masses": 0.445, "unscreened_plasma_energy_eV": 2.43}, "undoped_in_a_uniform_background": {"gap_change_eV": -0.203, "fermi_level_above_the_conduction_edge_eV": 1.774, "absorption_edge's_rise_eV": 1.592, "optical_mass_in_electron_masses": 0.427, "unscreened_plasma_energy_eV": 2.48}, "undoped_with_rigid_bands": {"fermi_level_above_the_conduction_edge_eV": 1.708, "absorption_edge's_rise_eV": 1.73, "optical_mass_in_electron_masses": 0.44, "unscreened_plasma_energy_eV": 2.45, "states_at_the_fermi_level_per_eV_cm3": 2.3e+21}}, "band_at_the_fermi_surface": {"slope_over_the_undoped_band's": 0.99, "with_only_the_seven_nearest_put_down_to_the_array": 0.99, "with_the_array's_own_slowing": 0.96, "weight_kept_percent": 94, "on_the_dopant_percent": 2.0, "mostly_in_its_shell": "d", "on_the_replaced_atom_when_undoped_percent": 3.2}}, "r²SCAN, a meta-GGA": {"k_mesh": "5×5×5, through Γ", "spin": "It was run without spin.", "outcome": "Each dopant gives 1 free electron to the host's conduction band, or 1.9×10²¹ cm⁻³.", "undoped_gap_eV": 1.647, "gap_change_eV": 0.216, "conduction_edge": {"shift_eV": 0.111, "weight_kept_percent": 95, "on_the_dopant_percent": 1.1}, "valence_edge": {"shift_eV": -0.105, "weight_kept_percent": 90, "on_the_dopant_percent": 0.2, "split_between": [{"shift_eV": -0.157, "weight_percent": 36}, {"shift_eV": -0.067, "weight_percent": 53}]}, "free_electrons": {"with_the_dopant": {"fermi_level_above_the_conduction_edge_eV": 1.566, "fermi_level_above_the_valence_edge_eV": 3.43, "absorption_edge's_rise_eV": 1.804, "optical_mass_in_electron_masses": 0.484, "unscreened_plasma_energy_eV": 2.33}, "undoped_in_a_uniform_background": {"gap_change_eV": -0.041, "fermi_level_above_the_conduction_edge_eV": 1.702, "absorption_edge's_rise_eV": 1.682, "optical_mass_in_electron_masses": 0.462, "unscreened_plasma_energy_eV": 2.39}, "undoped_with_rigid_bands": {"fermi_level_above_the_conduction_edge_eV": 1.691, "absorption_edge's_rise_eV": 1.713, "optical_mass_in_electron_masses": 0.462, "unscreened_plasma_energy_eV": 2.39, "states_at_the_fermi_level_per_eV_cm3": 2.4e+21}, "rigid_bands'_change_with_spin_orbit_coupling": {"fermi_level's_depth_eV": -0.002, "optical_mass_percent": 0}}, "band_at_the_fermi_surface": {"slope_over_the_undoped_band's": 0.95, "with_only_the_seven_nearest_put_down_to_the_array": 0.95, "with_the_array's_own_slowing": 0.93, "weight_kept_percent": 93, "on_the_dopant_percent": 2.1, "mostly_in_its_shell": "d", "on_the_replaced_atom_when_undoped_percent": 3.4}}, "TASK, a meta-GGA made for band gaps": {"k_mesh": "5×5×5, through Γ", "spin": "It was run without spin.", "outcome": "Each dopant gives 1 free electron to the host's conduction band, or 1.9×10²¹ cm⁻³.", "undoped_gap_eV": 2.665, "gap_change_eV": 0.164, "conduction_edge": {"shift_eV": 0.05, "weight_kept_percent": 95, "on_the_dopant_percent": 1.0}, "valence_edge": {"shift_eV": -0.114, "weight_kept_percent": 91, "on_the_dopant_percent": 0.2, "split_between": [{"shift_eV": -0.165, "weight_percent": 39}, {"shift_eV": -0.071, "weight_percent": 50}]}, "free_electrons": {"with_the_dopant": {"fermi_level_above_the_conduction_edge_eV": 1.482, "fermi_level_above_the_valence_edge_eV": 4.311, "absorption_edge's_rise_eV": 1.672, "optical_mass_in_electron_masses": 0.485, "unscreened_plasma_energy_eV": 2.33}, "undoped_in_a_uniform_background": {"gap_change_eV": -0.098, "fermi_level_above_the_conduction_edge_eV": 1.611, "absorption_edge's_rise_eV": 1.538, "optical_mass_in_electron_masses": 0.458, "unscreened_plasma_energy_eV": 2.4}, "undoped_with_rigid_bands": {"fermi_level_above_the_conduction_edge_eV": 1.593, "absorption_edge's_rise_eV": 1.618, "optical_mass_in_electron_masses": 0.46, "unscreened_plasma_energy_eV": 2.39, "states_at_the_fermi_level_per_eV_cm3": 2.4e+21}}, "band_at_the_fermi_surface": {"slope_over_the_undoped_band's": 0.95, "with_only_the_seven_nearest_put_down_to_the_array": 0.95, "with_the_array's_own_slowing": 0.92, "weight_kept_percent": 92, "on_the_dopant_percent": 2.5, "mostly_in_its_shell": "d", "on_the_replaced_atom_when_undoped_percent": 3.3}, "dopant's_own_levels": [{"shell": "d", "lies": "in the conduction band", "mean_eV": 6.09, "range_eV": [5.32, 6.76], "filled_percent": 0, "on_the_dopant_percent": 53}], "energies_looked_at_eV": [-1.1, 6.3]}, "LAK, a meta-GGA made for gaps and bonding": {"k_mesh": "5×5×5, through Γ", "spin": "It was run without spin.", "outcome": "Each dopant gives 1 free electron to the host's conduction band, or 1.9×10²¹ cm⁻³.", "undoped_gap_eV": 1.915, "gap_change_eV": 0.228, "conduction_edge": {"shift_eV": 0.124, "weight_kept_percent": 95, "on_the_dopant_percent": 1.1}, "valence_edge": {"shift_eV": -0.105, "weight_kept_percent": 90, "on_the_dopant_percent": 0.2, "split_between": [{"shift_eV": -0.155, "weight_percent": 38}, {"shift_eV": -0.064, "weight_percent": 51}]}, "free_electrons": {"with_the_dopant": {"fermi_level_above_the_conduction_edge_eV": 1.532, "fermi_level_above_the_valence_edge_eV": 3.676, "absorption_edge's_rise_eV": 1.78, "optical_mass_in_electron_masses": 0.484, "unscreened_plasma_energy_eV": 2.33}, "undoped_in_a_uniform_background": {"gap_change_eV": -0.014, "fermi_level_above_the_conduction_edge_eV": 1.66, "absorption_edge's_rise_eV": 1.665, "optical_mass_in_electron_masses": 0.461, "unscreened_plasma_energy_eV": 2.39}, "undoped_with_rigid_bands": {"fermi_level_above_the_conduction_edge_eV": 1.654, "absorption_edge's_rise_eV": 1.674, "optical_mass_in_electron_masses": 0.462, "unscreened_plasma_energy_eV": 2.39, "states_at_the_fermi_level_per_eV_cm3": 2.4e+21}}, "band_at_the_fermi_surface": {"slope_over_the_undoped_band's": 0.95, "with_only_the_seven_nearest_put_down_to_the_array": 0.95, "with_the_array's_own_slowing": 0.93, "weight_kept_percent": 93, "on_the_dopant_percent": 2.4, "mostly_in_its_shell": "d", "on_the_replaced_atom_when_undoped_percent": 3.4}, "dopant's_own_levels": [{"shell": "d", "lies": "in the conduction band", "mean_eV": 5.51, "range_eV": [4.72, 6.04], "filled_percent": 0, "on_the_dopant_percent": 52}], "energies_looked_at_eV": [-1.1, 5.6]}, "agreement": "The methods agree on the number of free carriers. At the undoped lattice the gap widens in HSE06, r²SCAN, TASK and LAK. Against the rigid bands', the optical mass changes by no more than 8% in HSE06, r²SCAN, TASK and LAK."}, "run_times": ["PBEsol relaxation of a doped cell in VASP, 12 runs (80 atoms): 398 to 792 s each on 16 vCPUs (AMD EPYC, Intel Xeon).", "r²SCAN relaxation of a doped cell in VASP, 7 runs (40 to 80 atoms): 1,274 to 6,334 s each on 32 vCPUs (AMD EPYC, Intel Xeon).", "r²SCAN relaxation of a doped cell in VASP (40 atoms): 743 s on 16 vCPUs (Intel Xeon).", "r²SCAN bands of the doped cell in VASP (40 atoms): 1,491 s on 32 vCPUs (AMD EPYC).", "r²SCAN stress of the doped cell in VASP (40 atoms): 1,531 s on 32 vCPUs (Intel Xeon).", "r²SCAN stress of the undoped cell in VASP (40 atoms): 1,062 s on 16 vCPUs (AMD EPYC).", "r²SCAN bands of the undoped cell in VASP (40 atoms): 1,130 s on 16 vCPUs (AMD EPYC).", "r²SCAN bands of the undoped cell with carriers in a uniform background in VASP (40 atoms): 519 s on 16 vCPUs (AMD EPYC).", "TASK bands of the doped cell in VASP (40 atoms): 1,143 s on 32 vCPUs (AMD EPYC).", "TASK bands of the undoped cell in VASP (40 atoms): 788 s on 16 vCPUs (AMD EPYC).", "TASK bands of the undoped cell with carriers in a uniform background in VASP (40 atoms): 1,267 s on 16 vCPUs (Intel Xeon).", "LAK bands of the doped cell in VASP (40 atoms): 1,481 s on 32 vCPUs (Intel Xeon).", "LAK bands of the undoped cell in VASP (40 atoms): 787 s on 16 vCPUs (AMD EPYC).", "LAK bands of the undoped cell with carriers in a uniform background in VASP (40 atoms): 1,095 s on 16 vCPUs (AMD EPYC).", "HSE06 bands of the doped cell in VASP (40 atoms): 2,149 s on 32 vCPUs (Intel Xeon).", "HSE06 bands of the undoped cell in VASP (40 atoms): 1,181 s on 32 vCPUs (AMD EPYC).", "HSE06 bands of the undoped cell with carriers in a uniform background in VASP (40 atoms): 1,150 s on 32 vCPUs (AMD EPYC)."]}